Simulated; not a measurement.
{"formula": "SrMg5Au3", "space_group": "Cmcm", "property": "Mössbauer parameters", "of": {"nucleus": "197Au"}, "method": {"name": "r²SCAN", "program": "dft", "known_error": "Those of linear gold(I) were 11 to 38% too small, and those of square-planar gold(III) up to 1.9 mm/s off, most of all where the measured one is near zero."}, "notes": ["Spin–orbit coupling is left out, which can move the gradients at and beside Au. In our tests it moved some heavy elements' by next to nothing, and Bi's in Bi₂Se₃ by over half.", "The line was fitted to shifts from −1.47 to +2.45 mm/s, so one outside that range may be further off."], "caution": "Some of these results are doubtful; see the notes after them.", "values": {"sites": {"Au1": {"isomer_shift_mm_per_s": null, "quadrupole_splitting_mm_per_s": 0.99, "Vzz_1e21_V_per_m2": 8.77, "asymmetry": 0.62, "Vzz_axis": "along b"}, "Au2": {"isomer_shift_mm_per_s": null, "quadrupole_splitting_mm_per_s": -0.79, "Vzz_1e21_V_per_m2": -7.38, "asymmetry": 0.29, "Vzz_axis": "towards a neighbouring Mg"}}}, "structure": {"cell": {"a": 4.308, "b": 14.372, "c": 13.331}, "sites": [["Sr", "4c", 0, 0.1625, 0.25], ["Mg", "4a", 0, 0, 0], ["Mg", "8f", 0, 0.1986, 0.5599], ["Mg", "8f", 0, 0.4424, 0.1434], ["Au", "4c", 0, 0.8775, 0.25], ["Au", "8f", 0, 0.3842, 0.5525]], "relaxed_in": "r²SCAN", "starting_structure": "a calculated one from the Alexandria database"}, "ground_state": {"method": "r²SCAN", "program": "dft", "energy_above_hull_meV_per_atom": 55, "magnetic_order": "none"}, "notes_on_the_results": {"notes": ["The parameters are for atoms at rest. Velocities are for the γ ray of 77.3 keV. The splitting has the sign of eQVzz, for the ground level's tabulated quadrupole moment Q of +547 mb (Stone, IAEA, INDC(NDS)-0833, 2021). A site's number counts its element's sites in the structure's order.", "At Au1 the isomer shift comes out as +6.13 mm/s.", "At Au2 the isomer shift comes out as +6.16 mm/s.", "At Au2, a coarser mesh of k-points changes the quadrupole splitting by 0.10 mm/s.", "By Löwdin's projections in the DFT code, Au1's d orbitals hold 9.83 electrons, and dxy + dx²−y² − (dxz + dyz)/2 − dz² is −0.01, with z along the axis of Vzz; Au2's d orbitals hold 9.81 electrons, and dxy + dx²−y² − (dxz + dyz)/2 − dz² is 0.00, with z along the axis of Vzz. These counts move charge from anions to cations, so they compare only between sites with like neighbours, and to about 0.03 electron. A positive imbalance makes Vzz more positive, but uneven p orbitals, which aren't counted, often outweigh it.", "The isomer shift is against a source in Pt, from the density at the nucleus by a straight line that is fitted to the measured shifts of 12 sites. It misses those by nearly a fifth of their range, so the shift isn't given as a value."]}, "run_times": {"this_property": ["r²SCAN single point with electric field gradients (18 atoms, 450 k-points): 2.1 min on 4 vCPUs (Intel Xeon).", "r²SCAN single point with electric field gradients on a coarser k-mesh as a check (18 atoms, 240 k-points): 2.1 min on 4 vCPUs (Intel Xeon).", "r²SCAN single point (18 atoms, 240 k-points): 25 s on 16 vCPUs (Intel Xeon).", "Together these used 23 vCPU-minutes."]}}